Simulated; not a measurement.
{"formula": "NaWF5", "space_group": "C2/c", "property": "band gap", "method": {"name": "HSE06, without phonons or spin–orbit coupling", "program": "dft", "known_error": "In our one test on a magnet of a 4d or 5d metal HSE06's gap was about 2 eV wider than the measured one, and in 44 magnetic insulators of 3d metals it missed by 0.7 eV on average."}, "notes": ["Excitations within a partly filled d shell can absorb light far below this gap.", "Spin–orbit coupling, which is left out, may change this gap.", "An atomic sphere holds only a third to three quarters of a 4d or 5d ion's spin.", "Coordinates of k are in the reciprocal axes of the conventional cell.", "The remaining notes are on the crystal's structure and ground state.", "The gap in r²SCAN+U may be too narrow, but a U on Mo or W can also open a gap in a crystal that is really a metal.", "The magnetic orders were compared without spin–orbit coupling, which is strong on W, and can change which is lowest.", "r²SCAN+U can choose the wrong magnetic order, or give one to a crystal that really has none."], "caution": "The crystal's structure or ground state is in some doubt; see the notes after the results.", "values": {"band_gap_eV": 2.59, "gap_type": "indirect, but nearly direct", "valence_top_at": "zone-boundary point k = (0.5, 0.5, −0.5)", "conduction_bottom_at": "zone-boundary point k = (0.5, 0.5, 0)", "least_direct_gap_eV": 2.62, "least_direct_gap_at": "zone-boundary point k = (0.5, 0.5, −0.5)", "band_gap_with_spin_orbit_eV": null, "sizes_of_the_largest_moments_within_atomic_spheres_μB": {"W": 0.89}}, "structure": {"cell": {"a": 9.174, "b": 6.667, "c": 7.809, "beta": 115.39}, "sites": [["Na", "4e", 0, 0.471, 0.25], ["W", "4a", 0, 0, 0], ["F", "4e", 0, 0.1034, 0.25], ["F", "8f", 0.0173, 0.2864, 0.9661], ["F", "8f", 0.2321, 0.0241, 0.6231]], "relaxed_in": "r²SCAN+U (U = 3 eV on W)", "starting_structure": "a calculated one from the Alexandria database"}, "ground_state": {"method": "r²SCAN+U", "program": "dft", "energy_above_hull_meV_per_atom": 2, "band_gap_eV": 2.74, "band_gap_with_spin_orbit_eV": 2.67, "magnetic_order": "antiferromagnetic"}, "notes_on_the_results": {"notes": ["HSE06 with spin–orbit coupling isn't set up here for magnets. The change that the coupling makes in r²SCAN+U would leave a gap of 2.52 eV, but what it does to this partly filled shell there needn't hold in HSE06.", "The remaining notes are on the crystal's structure and ground state.", "The lowest calculated mixture of competing phases rests on the fitted energy of W, with which that metal's compounds are usually off by 0.1 eV for each of its atoms, and seldom by over 0.3. Alloys and other metal-rich compounds of W are left out in r²SCAN+U, and one of them might lower the mixture.", "In rougher runs, whose k-points may differ, another magnetic order lies only 3.0 meV per W above the one that is given, and has a gap in r²SCAN+U that is about 0.4 eV narrower."]}, "run_times": {"this_property": ["HSE06 single point with band energies, 2 runs (14 atoms, 36 k-points, spin-polarised): 46 s (bands at 5 k-points) and 57 s (bands at 7 k-points) on 16 vCPUs (Intel Xeon).", "PBEsol+U single point, 2 runs (14 atoms, 12 k-points, spin-polarised): 6 to 7 s each on 4 vCPUs (Intel Xeon).", "PBEsol+U search for the lowest filling of the orbitals (14 atoms, 12 k-points, spin-polarised, light settings): 21 s on 4 vCPUs (Intel Xeon).", "Together these used 30 vCPU-minutes."]}}